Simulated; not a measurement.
{"formula": "CaSn(SO4)2", "space_group": "P-3m1", "property": "relaxed structure and formation energy", "method": {"name": "r²SCAN", "program": "dft", "known_error": "On oxides and halides in our tests, it missed measured formation enthalpies by 0.07 eV per atom and volumes by 1% on average. Its competing phases and elements may have used any of our builds. Put on one zero, their energies agreed within 0.13 meV per atom in nine of ten, but about one magnetic run in fifty ended in another state."}, "notes": ["A learned potential took the relaxation's first steps, and DFT finished it. No distortion of lower symmetry was looked for, except any that an order of spins or orbitals brings, so the crystal may be unstable against one.", "The values with spin–orbit coupling rest on a further run, with no atom moved. All the others leave it out.", "The hull is built from a list of measured and predicted phases of these elements, in the same method. Most of those were relaxed by a learned potential and then loosely by DFT, which in a few left the potential's cell as it was.", "A label such as O1 counts that element's sites, in the structure's order.", "Our list of phases has no other structure of this formula, so none was compared.", "The gap in r²SCAN is typically 20 to 30% too narrow, by our tests."], "values": {"formation_energy_eV_per_atom": -1.823, "energy_above_hull_meV_per_atom": 130, "cohesive_energy_eV_per_atom": 4.65, "band_gap_eV": 3.93, "gap_is_direct": false, "least_direct_gap_eV": 3.97, "density_g_per_cm3": 3.28, "volume_Å3_per_atom": 14.83, "magnetic_order": "none", "formation_energy_with_spin_orbit_eV_per_atom": -1.82, "band_gap_with_spin_orbit_eV": 3.88, "least_direct_gap_with_spin_orbit_eV": 3.93, "dimensions_of_bonding": 3, "is_polar": false, "nearest_neighbours_Å": {"S–O": 1.46, "Sn–O": 2.47, "Ca–O": 2.48}, "neighbours": {"Ca": "12 O (6 at 2.48 and 6 at 3.03 Å)", "Sn": "6 O at 2.47 Å", "S": "4 O (1 at 1.46 and 3 at 1.49 Å)", "O1": "1 S at 1.46 Å and 3 Ca at 3.03 Å", "O2": "1 S at 1.49 Å, 1 Sn at 2.47 Å and 1 Ca at 2.48 Å"}, "shortest_distances_of_other_pairs_Å": {"Ca–S": 3.33, "Ca–Sn": 3.72}, "lowest_mixture_of_other_formulas": [{"formula": "CaSn(SO4)3", "space_group": "R3c", "share_of_atoms": 0.472, "formation_energy_eV_per_atom": -1.787, "structure_is_from": "the Materials Project"}, {"formula": "CaSO4", "space_group": "Cmcm", "share_of_atoms": 0.333, "formation_energy_eV_per_atom": -2.392, "structure_is_from": "the Materials Project"}, {"formula": "SnO2", "space_group": "P4_2/mnm", "share_of_atoms": 0.167, "formation_energy_eV_per_atom": -1.869, "structure_is_from": "the Materials Project"}, {"formula": "S", "share_of_atoms": 0.028}], "energy_above_that_mixture_meV_per_atom": 130}, "structure": {"cell": {"a": 5.252, "c": 7.446}, "sites": [["Ca", "1a", 0, 0, 0], ["Sn", "1b", 0, 0, 0.5], ["S", "2d", "1/3", "2/3", 0.1841], ["O", "2d", "1/3", "2/3", 0.9878], ["O", "6i", 0.1792, 0.8208, 0.2511]], "relaxed_in": "r²SCAN", "before_relaxation": {"source": "a calculated one from the Alexandria database", "space_group": "P-3m1", "cell": {"a": 5.324, "c": 7.505}, "sites": [["Ca", "1a", 0, 0, 0], ["Sn", "1b", 0, 0, 0.5], ["S", "2d", "1/3", "2/3", 0.1863], ["O", "2d", "1/3", "2/3", 0.9906], ["O", "6i", 0.1799, 0.8201, 0.2532]]}}, "notes_on_the_results": {"notes": ["Through its 12 O, Ca shares faces with 2 Sn, and edges with 6 Ca and 6 S. Through its 6 O, Sn shares faces with 2 Ca, and corners with 6 S. Through its 4 O, S shares edges with 3 Ca, and corners with 3 Sn.", "The formation energy is relative to fcc Ca, grey Sn, orthorhombic S₈ and O₂ molecules.", "No moments survive from a start with parallel spins.", "The band gap is indirect, from H to M. The least direct gap lies at M."]}, "run_times": {"relaxation_and_ground_state": ["The learned potential PET-MAD, first guess at the structure, which DFT may not use (12 atoms): 17 s on 4 vCPUs (Intel Xeon).", "r²SCAN single point, 3 runs (12 atoms): from 5 s (36 k-points) to 9 s (240 k-points) on 4 vCPUs (AMD EPYC), summing to 23 s.", "r²SCAN relaxation (12 atoms, 75 k-points, 6 steps): 11 s on 4 vCPUs (AMD EPYC).", "r²SCAN single point with band energies, 2 runs (12 atoms, 75 k-points): 8 s (bands at 20 k-points) and 12 s (bands at 61 k-points) on 4 vCPUs (AMD EPYC).", "r²SCAN+SOC single point with band energies (12 atoms, 36 k-points, bands at 10 k-points): 13 s on 4 vCPUs (AMD EPYC).", "Together these used 5.6 vCPU-minutes."]}}